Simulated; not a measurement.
{"formula": "Ti2NiIr", "space_group": "Fmmm", "property": "Bader charges", "method": {"name": "r²SCAN, with Bader's analysis of the density", "program": "our DFT code", "known_error": "In our tests on over 100 crystals, our DFT code's and VASP's mean charges of an element differed by 0.01 e in the median, and by about 0.3 e at most, in perchlorates, where our DFT code's match a calculation with all the electrons."}, "notes": ["A Bader charge is not an oxidation state: in a salt it's usually smaller, and in an alloy it also counts how the atoms share the space.", "Our own script averages the atoms' charges, and gives any maximum of the density on a bond between two like atoms of a non-metal or metalloid to those atoms.", "Electrons between the atoms, as in an electride, count as an atom's unless the density has a maximum there.", "The values leave out spin–orbit coupling."], "caution": "The crystal's structure or ground state is in some doubt; see the notes after the results.", "structure": {"cell": {"a": 5.924, "b": 8.74, "c": 8.842}, "sites": [["Ti", "8f", 0.25, 0.25, 0.25], ["Ti", "8g", 0.2368, 0, 0], ["Ni", "8i", 0, 0, 0.2842], ["Ir", "8h", 0, 0.253, 0]], "relaxed_in": "r²SCAN", "starting_structure": "a calculated one from the Alexandria database"}, "values": {"mean_charges_e": {"Ti": 1.44, "Ni": -0.96, "Ir": -1.93}, "mean_basin_volumes_Å3": {"Ti": 9.6, "Ni": 15.8, "Ir": 22.3}}, "ground_state": {"method": "r²SCAN", "program": "our DFT code", "energy_above_hull_meV_per_atom": 48, "magnetic_order": "none"}, "notes_on_the_results": {"notes": ["The remaining notes are on the crystal's structure and ground state.", "Another structure of this formula, one from the Materials Project in space group Fm-3m, lies 10 meV per atom below the crystal."]}, "run_times": {"this_property": ["Our DFT code, r²SCAN single point with Bader charges (8 atoms, 768 k-points): 21 s on 4 vCPUs (AMD EPYC)."]}}